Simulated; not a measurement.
{"formula": "C2H10N2O6P2Zn2", "space_group": "P2_1/c", "property": "relaxed structure and formation energy", "method": {"name": "r²SCAN+rVV10", "program": "dft", "known_error": "On molecular and organic crystals with hydrogen in our tests, none with a Hubbard U, it put 14 formation energies 0.1 eV per atom below their measured enthalpies, and made volumes 5% too small, on average. Its competing phases and elements may have used any of our builds. Put on one zero, their energies agreed within 0.13 meV per atom in nine of ten, but about one magnetic run in fifty ended in another state."}, "notes": ["The hull is built from a list of measured and predicted phases of these elements, in the same method. Most of those were relaxed by a learned potential and then loosely by DFT, which in a few left the potential's cell as it was.", "The formation energy leaves out zero-point energy, which matters with so much hydrogen, and in our tests those of compounds rich in N–H bonds lay 0.06 to 0.19 eV per atom below their measured enthalpies.", "An organic compound can lie far above the hull and still keep, since its bonds change only over high barriers.", "The groups are judged by their atoms' distances, and leave out bonds to metals.", "A label such as H1 counts that element's sites, in the structure's order.", "The formation energy is relative to N₂ molecules, H₂ molecules, hcp Zn, graphite, black P (measured enthalpies usually start from red P or else from white P, which lies higher) and O₂ molecules.", "Another structure of this formula may hold other molecules, as an isomer does, and then isn't a form of the same compound.", "The gap in r²SCAN+rVV10 is typically 20 to 30% too narrow, by our tests."], "structure": {"cell": {"a": 5.862, "b": 10.889, "c": 8.49, "beta": 118.88}, "sites": [["N", "4e", 0.1849, 0.1095, 0.4292], ["H", "4e", 0.0888, 0.1873, 0.4328], ["H", "4e", 0.1505, -0.0002, 0.7054], ["H", "4e", 0.141, 0.5818, 0.9278], ["H", "4e", 0.3524, 0.1076, 0.5506], ["H", "4e", 0.3836, 0.6423, 0.463], ["Zn", "4e", 0.276, 0.1203, 0.2317], ["C", "4e", 0.0305, 0.0005, 0.4224], ["P", "4e", 0.3071, 0.6541, 0.5958], ["O", "4e", 0.0101, 0.6658, 0.4998], ["O", "4e", 0.4042, 0.5404, 0.7151], ["O", "4e", 0.433, 0.7304, 0.2047]], "relaxed_in": "r²SCAN+rVV10", "before_relaxation": {"source": "a measured one from the Crystallography Open Database", "space_group": "P2_1/c", "cell": {"a": 5.933, "b": 10.886, "c": 8.729, "beta": 119.6}, "sites": [["N", "4e", 0.1797, 0.1092, 0.4275], ["H", "4e", 0.098, 0.175, 0.439], ["H", "4e", 0.123, 0.004, 0.689], ["H", "4e", 0.123, 0.571, 0.929], ["H", "4e", 0.326, 0.111, 0.522], ["H", "4e", 0.409, 0.6309, 0.485], ["Zn", "4e", 0.2637, 0.1209, 0.2305], ["C", "4e", 0.0281, 0.0002, 0.4239], ["P", "4e", 0.32, 0.6516, 0.5976], ["O", "4e", 0.0294, 0.6724, 0.4902], ["O", "4e", 0.3898, 0.5391, 0.7144], ["O", "4e", 0.4549, 0.736, 0.2073]]}}, "values": {"formation_energy_eV_per_atom": -1.014, "energy_above_hull_meV_per_atom": 76, "cohesive_energy_eV_per_atom": 4.18, "band_gap_eV": 5.78, "gap_is_direct": false, "least_direct_gap_eV": 5.83, "density_g_per_cm3": 2.46, "volume_Å3_per_atom": 9.89, "magnetic_order": "none", "covalent_groups_of_non_metals_per_formula_unit": {"C2H8N2": 1, "HPO3": 2}, "dimensions_of_bonding": 3, "is_polar": false, "nearest_neighbours_Å": {"N–H": 1.02, "H–C": 1.09, "H–P": 1.41, "P–O": 1.52, "Zn–O": 1.93}, "neighbours": {"N": "2 H at 1.02 and 1.03 Å (105° apart), 1 C at 1.48 Å and 1 Zn at 1.99 Å (C–N–Zn 115°)", "H1 and H4": "1 N at 1.02 to 1.03 Å, facing 1 O at 1.88 to 1.95 Å (N–H···O 155 to 165°)", "H2 and H3": "1 C at 1.09 Å", "H5": "1 P at 1.41 Å", "Zn": "3 O (1 at 1.93 and 2 at 1.94 Å) and 1 N at 1.99 Å [ZnO₃N tetrahedron, angles 105 to 115°]", "C": "2 H at 1.09 Å (108° apart), 1 N at 1.48 Å and 1 C at 1.52 Å (N–C–C 112°)", "P": "1 H at 1.41 Å and 3 O (1 at 1.52 and 2 at 1.53 Å)", "O1, O2 and O3": "1 P at 1.52 to 1.53 Å and 1 Zn at 1.93 to 1.94 Å (P–O–Zn 137 to 142°)"}, "lowest_mixture_of_other_formulas": [{"formula": "NH4ZnPO4", "space_group": "P6_3", "share_of_atoms": 0.408, "formation_energy_eV_per_atom": -1.46}, {"formula": "CH4", "space_group": "I-43m", "share_of_atoms": 0.263, "formation_energy_eV_per_atom": -0.258, "structure_is_from": "the Materials Project"}, {"formula": "NH4Zn4(NH3)(PO4)3", "space_group": "P-1", "share_of_atoms": 0.231, "formation_energy_eV_per_atom": -1.649, "structure_is_from": "the Materials Project"}, {"formula": "Zn4P6ON12", "space_group": "I-43m", "share_of_atoms": 0.057, "formation_energy_eV_per_atom": -0.74, "structure_is_from": "the Materials Project"}, {"formula": "C", "share_of_atoms": 0.031}, {"formula": "ZnP2", "space_group": "P4_32_12", "share_of_atoms": 0.01, "formation_energy_eV_per_atom": -0.312, "structure_is_from": "the Materials Project"}], "energy_above_that_mixture_meV_per_atom": 76}, "measured": ["Measured at 298 K: a = 5.933 Å, b = 10.886 Å, c = 8.729 Å and β = 119.60° (Rodgers and Harrison, Chemical Communications, 2000; COD 7111122). The relaxed volume is 3.2% smaller. In the measured cell, the relaxed fractional coordinates put every atom within 0.23 Å of its measured place.", "Measured: volume 10.58 Å³/atom (293 K, diffraction).", "Measured: volume 10.21 Å³/atom (298 K, diffraction)."], "notes_on_the_results": {"notes": ["DFT reaches this structure both by itself and after a learned potential has taken the relaxation's first steps. No distortion of lower symmetry was looked for, except any that an order of spins or orbitals brings, so the crystal may be unstable against one.", "Through its 1 N and 3 O, Zn shares corners with 3 P. Through its 3 O, P shares corners with 3 Zn. That count leaves out C.", "Another structure of this formula, in space group P2_1/c too, lies 1 meV per atom above the crystal, which counts as a tie, and its volume is about 2% larger.", "The relaxed crystal is itself among the listed phases, and the Materials Project or the COD lists a sample in its space group.", "No moments survive from a start with parallel spins.", "The band gap is indirect, from Γ to a point near k = (0.24, 0, −0.33). At their nearest, the two edges' k-points lie 0.29 Å⁻¹ apart. The least direct gap lies at a point near k = (0.21, 0, −0.3). Here k is in the reciprocal axes of the conventional cell."]}, "run_times": {"relaxation_and_ground_state": ["The learned potential PET-MAD, first guess at the structure, which DFT may not use (48 atoms): 21 s on 4 vCPUs (AMD EPYC).", "r²SCAN+rVV10 single point, 3 runs (48 atoms): from 13 s (24 k-points, spin-polarised) to 18 s (80 k-points) on 16 vCPUs (AMD EPYC), summing to 47 s.", "r²SCAN+rVV10 relaxation, 2 runs (48 atoms): 26 s (24 k-points, 11 steps) and 44 s (20 k-points, 9 steps) on 16 vCPUs (AMD EPYC).", "r²SCAN+rVV10 single point with band energies, 2 runs (48 atoms, 24 k-points): 20 s (bands at 79 k-points) and 22 s (bands at 17 k-points) on 16 vCPUs (AMD EPYC).", "Together these used 44 vCPU-minutes."]}}